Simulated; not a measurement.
{"formula": "Zr2TiNi4Sb4", "space_group": "I-42m", "property": "Seebeck coefficient against doping and temperature", "of": {"carriers": "electrons"}, "method": {"name": "Boltzmann equation at a constant relaxation time, on r²SCAN's bands with spin–orbit coupling", "program": "The DFT code and BoltzTraP2 26.3.1", "known_error": "In our tests on 18 doped crystals with gaps under 1 eV in r²SCAN, it missed 76 measured coefficients by 24 μV/K in the median, and nine in ten by under 100."}, "notes": ["BoltzTraP2 interpolated the bands from 188 k-points that symmetry leaves distinct, and misses further points near the edges by about 2 meV.", "In an intermetallic compound of a transition metal, HSE06 can make the gap far too wide.", "Each mass is that of one parabolic band with as many electrons and the same conductivity or Seebeck coefficient. Those are of the electrons alone, and count the undoped crystal's own among them.", "The values without an axis are for grains of all orientations side by side.", "While one sign of carrier conducts, the coefficient depends on how the relaxation time changes with energy, and not on its length. The second set of values has scattering in proportion to the density of states, which in doped crystals missed measurements by more, nearly always falling short, and sometimes had the wrong sign.", "Doping only moves the Fermi level in the static crystal's bands, which is crude at 10²¹ per cm³. Phonon drag and polarons are left out, and whether the crystal can be so doped or so heated isn't calculated."], "caution": "Some of these results are doubtful; see the notes after them.", "structure": {"cell": {"a": 6.006, "c": 11.909}, "sites": [["Zr", "4d", 0, 0.5, 0.25], ["Ti", "2a", 0, 0, 0], ["Ni", "8i", 0.234, 0.234, 0.1254], ["Sb", "4c", 0, 0.5, 0], ["Sb", "4e", 0, 0, 0.2633]], "relaxed_in": "r²SCAN", "starting_structure": "a calculated one from the Open Quantum Materials Database"}, "values": {"net_doping_per_cm3": [1e+18, 1e+19, 1e+20, 1e+21], "seebeck_coefficient_microvolt_per_K": {"300 K": [-570, -374, -192, -70], "600 K": [-475, -479, -288, -126], "900 K": [-95, -309, -341, -165]}, "seebeck_coefficient_with_scattering_by_density_of_states_microvolt_per_K": {"300 K": [-496, -302, -132, -26], "600 K": [-371, -400, -214, -70], "900 K": [-14, -214, -266, -107]}, "seebeck_coefficient_by_axis_microvolt_per_K": {"a": {"300 K": [-596, -399, -216, -83], "600 K": [-359, -505, -316, -142], "900 K": [20, -237, -361, -180]}, "c": {"300 K": [-554, -358, -175, -51], "600 K": [-622, -452, -259, -100], "900 K": [-380, -431, -313, -139]}}, "conductivity_over_relaxation_time_1e18_per_ohm_m_s": {"300 K": [0.029, 0.29, 2.9, 28], "600 K": [0.038, 0.28, 2.8, 27], "900 K": [0.35, 0.45, 2.7, 25]}, "conductivity_over_relaxation_time_by_axis_1e18_per_ohm_m_s": {"a": {"300 K": [0.017, 0.17, 1.9, 24], "600 K": [0.032, 0.21, 2.2, 24], "900 K": [0.38, 0.42, 2.3, 24]}, "c": {"300 K": [0.052, 0.52, 5.0, 34], "600 K": [0.05, 0.43, 4.1, 31], "900 K": [0.3, 0.5, 3.4, 28]}}, "undoped_seebeck_coefficient_microvolt_per_K": {"300 K": 186, "600 K": 15, "900 K": -63}, "undoped_seebeck_coefficient_with_scattering_by_density_of_states_microvolt_per_K": {"300 K": 142, "600 K": 108, "900 K": 14}, "undoped_seebeck_coefficient_by_axis_microvolt_per_K": {"a": {"300 K": 682, "600 K": 232, "900 K": 53}, "c": {"300 K": -1230, "600 K": -615, "900 K": -366}}, "undoped_conductivity_over_relaxation_time_1e18_per_ohm_m_s": {"300 K": 2.2e-05, "600 K": 0.025, "900 K": 0.35}, "undoped_conductivity_over_relaxation_time_by_axis_1e18_per_ohm_m_s": {"a": {"300 K": 2.4e-05, "600 K": 0.028, "900 K": 0.38}, "c": {"300 K": 1.7e-05, "600 K": 0.02, "900 K": 0.29}}, "undoped_carriers_of_each_sign_per_cm3": {"300 K": 330000000000000.0, "600 K": 4.3e+17, "900 K": 7.1e+18}, "fermi_level_above_the_conduction_band_bottom_eV": {"300 K": [-0.1, -0.04, 0.03, 0.18], "600 K": [-0.26, -0.15, -0.02, 0.16], "900 K": [-0.3, -0.25, -0.09, 0.13]}, "conductivity_mass_in_electron_masses": {"300 K": [0.98, 0.98, 0.97, 1.0], "600 K": [0.99, 0.99, 1.0, 1.1], "900 K": [1.1, 1.1, 1.1, 1.1]}, "seebeck_mass_in_electron_masses": {"300 K": [1.8, 1.8, 1.9, 2.4], "600 K": [2.1, 2.1, 2.2, 2.4], "900 K": [2.2, 2.2, 2.3, 2.3]}, "highest_power_factor_over_relaxation_time_1e10_W_per_m_K2_s": {"300 K": 14, "600 K": 42, "900 K": 68}, "doping_at_that_power_factor_per_cm3": {"300 K": 9e+20, "600 K": 1e+21, "900 K": 1e+21}, "seebeck_coefficient_at_that_power_factor_microvolt_per_K": {"300 K": -74, "600 K": -126, "900 K": -165}, "with_a_coefficient_of_at_least_100_microvolt_per_K": {"highest_power_factor_over_relaxation_time_1e10_W_per_m_K2_s": {"300 K": 13}, "doping_at_that_power_factor_per_cm3": {"300 K": 4e+20}, "seebeck_coefficient_at_that_power_factor_microvolt_per_K": {"300 K": -101}}, "gap_of_these_bands_eV": 0.63}, "ground_state": {"method": "r²SCAN", "program": "dft", "energy_above_hull_meV_per_atom": 13, "magnetic_order": "none"}, "notes_on_the_results": {"notes": ["The undoped crystal's own electrons and holes change the coefficient by 10 μV/K or more up to 10¹⁸ per cm³ at 600 K and up to 10¹⁹ at 900 K, and the second set's often at heavier doping and lower temperature too. Those values hang on the gap, and on giving electrons and holes the same relaxation time. HSE06 gives these bands a gap of 0.69 eV.", "The bands have a gap of 0.63 eV, against a gap of 0.65 eV without spin–orbit coupling.", "Within 0.3 eV of their bottom, the conduction bands have minima at the zone-boundary point k = (0, 0, 1) (one valley), at the zone-boundary point k = (0, 0, 1) (one valley, 0.04 eV higher), at the zone-boundary point k = (0, 0, 1) (one valley, 0.08 eV higher) and at the zone-boundary point k = (0, 0, 1) (one valley, 0.24 eV higher). Here k is in the reciprocal axes of the conventional cell. Valleys with a barrier of under 15 meV between them count as one.", "The undoped values hang on the gap, and the coefficient above all on the assumption that electrons and holes have the same relaxation time. At 900 K the two sets disagree even in its sign, so the bands alone don't settle it. At 300 K they hold only for a perfect crystal, since a real one's defects can outnumber so few carriers. At 300 K the coefficient can be tens of μV/K off, since the sums count no state over 18 kT from the Fermi level.", "The highest power factor is sought among the dopings of 10¹⁷ to 10²¹ per cm³ that give the coefficient the carriers' own sign, and leave the Fermi level within 0.5 eV of the gap. At 600 and 900 K it is still rising at one of those limits. At 300 K its coefficient is under 100 μV/K in size, so the carriers' own conduction of heat would leave a poor thermoelectric.", "The remaining notes are on the crystal's structure and ground state.", "Without spin–orbit coupling, a narrow gap in r²SCAN of a compound of Sb, Te, Hg or Tl can be too wide as well as too narrow."]}, "run_times": {"this_property": ["r²SCAN+SOC single point with band energies, 3 runs (11 atoms, 5×5×5 k-mesh): from 47 s (bands at 27 k-points) to 88 s (bands at 119 k-points) on 16 vCPUs (Intel Xeon), summing to 3.2 min.", "BoltzTraP2, band interpolation and Boltzmann transport (11 atoms, 30 bands, 188 irreducible k-points): 12 s on 4 vCPUs (AMD EPYC).", "BoltzTraP2, band interpolation and search for valleys (11 atoms, 30 bands, 188 irreducible k-points): 3 s on 4 vCPUs (AMD EPYC).", "Together these used 53 vCPU-minutes."]}}